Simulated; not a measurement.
{"formula": "BiMgO3", "space_group": "R3", "property": "Pockels effect", "method": {"name": "r²SCAN perturbation theory for χ⁽²⁾, the Raman tensors, the Born charges and the vibrations at Γ, in a clamped cell at 0 K and at low optical frequency", "program": "The DFT code, with our own scripts for combining those by Veithen, Gonze and Ghosez's formula", "known_error": "In our tests on three crystals whose gaps in r²SCAN are under 1.5 eV, CdSe's r was 0.9 times the measured one, GaAs's 1.4 times, and CuCl's had the wrong sign."}, "notes": ["r is in Voigt's notation, with x along a and z along c. Symmetry gives the entries that aren't listed, and all change sign in the inverted crystal.", "Each largest value is over all polarisations of the light and directions of the field. The field's sense, which isn't given, is the one that makes r positive, and its parts' signs follow that.", "A field E changes the refractive index n by −n³rE/2.", "Where a cation has a lone pair, as Pb, Bi and Sn can, r²SCAN can greatly overstate the polar distortion, as it did in PbTiO₃ and Sn₂P₂S₆.", "The tests that give the known error had no compound of Bi.", "The values leave out spin–orbit coupling.", "The remaining notes are on the crystal's structure and ground state.", "The gap in r²SCAN is typically 20 to 30% too narrow, by our tests."], "values": {"largest_r_pm_per_V": 7.57, "largest_n3r_pm_per_V": 86.5, "largest_n3r_over_the_permittivity_along_the_field_pm_per_V": 3.65, "of_the_largest_r": {"light_polarised": "at θ = 53° from z and φ = 38° from x", "field": "at θ = 88° from z and φ = −97° from x", "electrons_part_pm_per_V": 1.71, "ions_part_pm_per_V": 5.86, "clamped_permittivity_along_the_field": 23.7, "vibrations_that_give_most": [{"frequency_cm-1": 127, "part_pm_per_V": 3.0, "kinetic_energy": "74% on Bi and 20% on O"}, {"frequency_cm-1": 285, "part_pm_per_V": 1.48, "kinetic_energy": "57% on O and 41% on Mg"}, {"frequency_cm-1": 207, "part_pm_per_V": 1.19, "kinetic_energy": "36% on Bi, 34% on O and 30% on Mg"}]}, "of_the_largest_n3r_over_the_permittivity": {"light_polarised": "at θ = 61° from z and φ = 38° from x", "field": "at θ = 76° from z and φ = 83° from x", "refractive_index": 2.264, "r_pm_per_V": 7.31, "electrons_part_pm_per_V": 1.83, "ions_part_pm_per_V": 5.49, "clamped_permittivity_along_the_field": 23.2, "vibrations_that_give_most": [{"frequency_cm-1": 127, "part_pm_per_V": 2.78, "kinetic_energy": "74% on Bi and 20% on O"}, {"frequency_cm-1": 285, "part_pm_per_V": 1.38, "kinetic_energy": "57% on O and 41% on Mg"}]}, "r_pm_per_V": {"r33": -4.85, "r51": 3.9, "r41": -3.83, "r11": -3.39, "r13": 2.22, "r22": -1.25}, "electrons_parts_pm_per_V": {"r33": -1.85, "r51": 1.13, "r41": 0.0, "r11": -1.48, "r13": 1.01, "r22": -0.18}, "ions_parts_pm_per_V": {"r33": -3.0, "r51": 2.77, "r41": -3.83, "r11": -1.91, "r13": 1.21, "r22": -1.07}, "refractive_indices_for_light_polarised": {"across c": 2.296, "along c": 2.168}}, "structure": {"cell": {"a": 5.542, "c": 14.216}, "sites": [["Bi", "3a", 0, 0, 0], ["Bi", "3a", 0, 0, 0.2738], ["Mg", "3a", 0, 0, 0.4829], ["Mg", "3a", 0, 0, 0.7745], ["O", "9b", 0.017, 0.313, 0.8731], ["O", "9b", 0.0289, 0.6151, 0.0435]], "relaxed_in": "r²SCAN", "starting_structure": "a calculated one from the Alexandria database"}, "ground_state": {"method": "r²SCAN", "program": "dft", "energy_above_hull_meV_per_atom": 76, "magnetic_order": "none"}, "notes_on_the_results": {"notes": ["The electrons' response keeps r²SCAN's own gap, which is about 1.3 eV on its k-mesh, though a mesh can miss the band edges. The cell is clamped, as above its acoustic resonances, so the part that a piezoelectric strain adds is left out.", "The product n³r is largest for about the same light and field as r."]}, "run_times": {"this_property": ["r²SCAN DFPT Raman tensors and χ⁽²⁾ with their ground state (10 atoms, 4×4×4 k-mesh, further k-points of its own for the field's response): 44 s on 16 vCPUs (AMD EPYC).", "r²SCAN DFPT Γ-point phonons, permittivity and Born charges with their ground state (10 atoms, 5×5×5 k-mesh, further k-points of its own for the field's response): 61 s on 4 vCPUs (Intel Xeon 6975P-C).", "Together these used 16 vCPU-minutes."]}}